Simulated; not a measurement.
{"material": "PbHfO₃/KTa₀.₅Nb₀.₅O₃ on KTa₀.₅Nb₀.₅O₃(001)", "family": "junctions of perovskite oxides", "design": {"substrate": "KTa0.5Nb0.5O3", "face": "001", "first": "PbHfO3", "second": "KTa0.5Nb0.5O3"}, "junction": "PbHfO₃/KTa₀.₅Nb₀.₅O₃ on KTa₀.₅Nb₀.₅O₃(001)", "structure": "perovskite", "substrate": "KTa₀.₅Nb₀.₅O₃", "face": "(001)", "method": {"program": "dft", "version": "0.2.0 for most permittivities and relaxations of superlattices", "settings": "PAW at 520 eV. Each layer is relaxed in r²SCAN as a strained bulk crystal. Its band edges are those of a dielectric-dependent hybrid, which is PBE0 with its share of exact exchange set once to the inverse of the layer's electronic permittivity in r²SCAN. r²SCAN adds the shifts from a finer k-mesh and from spin–orbit coupling. The potentials at the atoms of an r²SCAN superlattice line up the two layers, whose middles are held while the interfaces relax, and the barriers are the mean of its two interfaces'."}, "check_against_measurements": {"summary": "The barrier for holes was compared with five measured junctions (Schafranek et al., 2011; Treske et al., 2015; Baniecki et al., 2017; Kim et al., 2019; Hoffmann et al., 2026), which are too few for a verdict. Two of the five are photoemission values that their authors think 0.3 and 0.4 eV too small, and two more junctions were left out since laboratories disagree. Its mean error was 0.58 eV in a value, more than the measured values' mean size of 0.34 eV, and 0.43 eV in a change between two junctions, which beats predicting no change (0.73 eV) only through one of the five. Two barriers calculated as 1.1 eV were measured as 0.16 and 0.30 eV, and one calculated as −0.54 eV as 0.15 eV. HSE06, which hadn't been chosen beforehand, did better on the same five, with 0.37 eV in a value and 0.16 eV in a change. The barrier for electrons did worse than predicting no change, with a mean error of 1.2 eV on six junctions, whose values were derived from valence offsets and gaps, or from tunnelling fits that their authors call underestimates (Kim et al., 2017 and 2019; Cho et al., 2021). Alloys and the gaps are unchecked.", "properties": {"barrier for holes": {"bar": "missed, with too few cases, an error in a change of 0.43 eV, against a bar of 0.35 and 0.73 for predicting no change, and an error in a value of 0.58 eV, against a bar of 0.17", "least_change_taken_as_resolved": "0.75 eV"}}, "failed": {"barrier for electrons": "an error in a change of 0.83 eV, against a bar of 0.13 and 0.27 for predicting no change"}}, "warnings": "An alloy is one small ordered cell, the interfaces are undoped, and the atoms don't vibrate. Whether a layer could be grown, or would relax its strain, separate or take another structure, is untested. Each bulk layer keeps a centre of inversion, so a ferroelectric is calculated unpolarised. The superlattice's free planes can polarise. In five junctions with a titanate, barring their moves in the plane changed the r²SCAN line-up by up to 0.05 eV. Relaxed in the DFT code's r²SCAN, eleven alloys' lattice constants lay from 0.1% below to 0.8% above the interpolated ones, so an alloy's strains can be out by that much. Two B cations in equal amounts are in rock-salt order, whose gap may be far from a random alloy's. The layers share an AO plane at one interface and a BO₂ plane at the other, and the barriers are the mean of the two. Those planes leave no charge even where the cations' valences differ, so any electron gas is left out.", "definitions": "The barrier for electrons is the second layer's conduction edge less the first's, and that for holes is the first's valence edge less the second's. Of the four methods, the last is the result, and the only one that the check against measurements speaks of. The substrate only sets the lattice in the plane. Strain is positive under tension, against a lattice that in an alloy is interpolated linearly between calculated ones.", "barriers_from_the_first_layer_into_the_second_eV": {"r²SCAN": {"electrons": -0.997, "holes": 0.533}, "HSE06": {"electrons": -0.895, "holes": 0.811}, "dielectric-dependent hybrid": {"electrons": -0.838, "holes": 0.821}, "that hybrid with spin–orbit coupling": {"electrons": -0.577, "holes": 0.813}}, "calculated_alignment": "staggered (type II)", "layers": [{"material": "PbHfO₃", "is_an_ordered_model_of_an_alloy": false, "strains_along_the_cell_vectors_in_the_plane_percent": [-2.87, -2.87], "principal_strains_in_the_plane_percent": [-2.87, -2.87], "strain_along_the_growth_percent": 2.79, "mean_bonds_A": {"Hf–O": 2.072}, "mean_B_O_B_angles_degrees": {"in the plane": 154.2, "across the plane": 170.3}, "electronic_permittivity_r2scan": 5.86, "share_of_exact_exchange": 0.171, "orbitals_of_the_edges_r2scan": {"valence": {"O 2p": 0.754, "Pb 6s": 0.239}, "conduction": {"O 2s": 0.148, "O 2p": 0.049, "Hf 5s": 0.01, "Hf 5d": 0.044, "Pb 6p": 0.746}}, "gap_eV": {"r²SCAN": 2.707, "HSE06": 3.244, "dielectric-dependent hybrid": 3.39, "that hybrid with spin–orbit coupling": 3.052}, "structure_before_relaxing_A": {"symbols": ["O", "O", "O", "O", "O", "O", "O", "O", "O", "O", "O", "O", "Hf", "Hf", "Hf", "Hf", "Pb", "Pb", "Pb", "Pb"], "cell": [[5.647, 0.0, 0.0], [0.0, 5.647, 0.0], [0.0, 0.0, 8.367039]], "positions": [[1.270575, 1.552925, -0.209182], [4.094075, 1.270575, 0.209182], [1.552925, 4.376425, -0.209182], [4.376425, 4.094075, 0.209182], [0.282342, 0.0, 2.09176], [2.541158, 2.8235, 2.09176], [1.552925, 1.270575, 4.392702], [4.376425, 1.552925, 3.974338], [1.270575, 4.094075, 4.392702], [4.094075, 4.376425, 3.974338], [-0.282342, 0.0, 6.27528], [3.105842, 2.8235, 6.27528], [0.0, 0.0, 0.0], [2.8235, 2.8235, 0.0], [0.0, 0.0, 4.18352], [2.8235, 2.8235, 4.18352], [2.8235, 0.0, 2.09176], [0.0, 2.8235, 2.09176], [2.8235, 0.0, 6.27528], [0.0, 2.8235, 6.27528]]}, "structure_after_relaxing_A": {"symbols": ["O", "O", "O", "O", "O", "O", "O", "O", "O", "O", "O", "O", "Hf", "Hf", "Hf", "Hf", "Pb", "Pb", "Pb", "Pb"], "cell": [[5.647, 0.0, 0.0], [0.0, 5.647, 0.0], [0.0, -0.04812, 8.451602]], "positions": [[1.094649, 1.68022, 8.358145], [3.918149, 1.09516, 0.093457], [1.728851, 4.50372, 8.358145], [4.552351, 3.91866, 0.093457], [0.178559, -0.01203, 2.1129], [2.644941, 2.81147, 2.1129], [1.728851, 1.0711, 4.319258], [4.552351, 1.70428, 4.132344], [1.094649, 3.8946, 4.319258], [3.918149, 4.52778, 4.132344], [5.468441, -0.03609, 6.338701], [3.002059, 2.78741, 6.338701], [0.0, 0.0, 0.0], [2.8235, 2.8235, 0.0], [0.0, -0.02406, 4.225801], [2.8235, 2.79944, 4.225801], [2.767608, -0.01203, 2.1129], [0.055892, 2.81147, 2.1129], [2.879392, -0.03609, 6.338701], [-0.055892, 2.78741, 6.338701]]}}, {"material": "KTa₀.₅Nb₀.₅O₃", "is_an_ordered_model_of_an_alloy": true, "strains_along_the_cell_vectors_in_the_plane_percent": [0.0, 0.0], "principal_strains_in_the_plane_percent": [0.0, 0.0], "strain_along_the_growth_percent": 0.01, "mean_bonds_A": {"Ta–O": 1.995, "Nb–O": 1.998}, "mean_B_O_B_angles_degrees": {"in the plane": 180.0, "across the plane": 180.0}, "electronic_permittivity_r2scan": 5.31, "share_of_exact_exchange": 0.188, "orbitals_of_the_edges_r2scan": {"valence": {"O 2p": 1.0}, "conduction": {"Ta 5d": 0.425, "Nb 4d": 0.57}}, "gap_eV": {"r²SCAN": 2.243, "HSE06": 3.16, "dielectric-dependent hybrid": 3.372, "that hybrid with spin–orbit coupling": 3.288}, "structure_before_relaxing_A": {"symbols": ["O", "O", "O", "O", "O", "O", "O", "O", "O", "O", "O", "O", "Ta", "Nb", "Nb", "Ta", "K", "K", "K", "K"], "cell": [[5.647, 0.0, 0.0], [0.0, 5.647, 0.0], [0.0, 0.0, 7.986]], "positions": [[1.270575, 1.552925, -0.199652], [4.094075, 1.270575, 0.199652], [1.552925, 4.376425, -0.199652], [4.376425, 4.094075, 0.199652], [0.282348, 0.0, 1.9965], [2.541152, 2.8235, 1.9965], [1.270575, 1.552925, 4.192652], [4.094075, 1.270575, 3.793348], [1.552925, 4.376425, 4.192652], [4.376425, 4.094075, 3.793348], [-0.282348, 0.0, 5.9895], [3.105848, 2.8235, 5.9895], [0.0, 0.0, 0.0], [2.8235, 2.8235, 0.0], [0.0, 0.0, 3.993], [2.8235, 2.8235, 3.993], [2.8235, 0.0, 1.9965], [0.0, 2.8235, 1.9965], [2.8235, 0.0, 5.9895], [0.0, 2.8235, 5.9895]]}, "structure_after_relaxing_A": {"symbols": ["O", "O", "O", "O", "O", "O", "O", "O", "O", "O", "O", "O", "Ta", "Nb", "Nb", "Ta", "K", "K", "K", "K"], "cell": [[5.647, 0.0, 0.0], [0.0, 5.647, 0.0], [-1.2e-05, 0.0, 7.986688]], "positions": [[1.410686, 1.41068, 7.986682], [4.236313, 1.410696, -1e-06], [1.410675, 4.236304, 7.986689], [4.236302, 4.23632, 6e-06], [-4e-06, 1e-05, 1.995124], [2.823498, 2.82351, 1.99822], [1.412807, 1.412804, 3.993343], [4.234192, 1.41282, 3.993338], [1.412796, 4.23418, 3.99335], [4.234181, 4.234196, 3.993345], [5.646992, -1e-05, 5.991564], [2.823489, 2.82349, 5.988467], [-0.0, -0.0, -0.0], [2.8235, 2.8235, 0.0], [-6e-06, -0.0, 3.993344], [2.823494, 2.8235, 3.993344], [2.823507, 3e-06, 1.99668], [-1.3e-05, 2.823503, 1.996664], [2.823481, -3e-06, 5.990008], [1e-06, 2.823497, 5.990024]]}}], "superlattice": {"thicknesses_A": {"KTa₀.₅Nb₀.₅O₃": 22.0, "PbHfO₃": 27.5}, "atoms_held": [1, 3, 6, 8, 11, 14, 17, 20, 23, 26, 29, 31, 34, 36, 39, 42, 45, 48, 51, 53, 56, 59, 63, 66, 70, 73, 76, 79, 82, 85, 89, 92, 95, 98, 102, 105, 108, 111, 115, 118], "structure_before_relaxing_A": {"symbols": ["O", "O", "O", "O", "O", "O", "O", "O", "O", "O", "O", "O", "O", "O", "O", "O", "O", "O", "O", "O", "O", "O", "O", "O", "O", "O", "O", "O", "O", "O", "O", "O", "O", "Ta", "Ta", "Ta", "Nb", "Nb", "Nb", "Nb", "Nb", "Ta", "Ta", "Ta", "K", "K", "K", "K", "K", "K", "K", "K", "K", "K", "K", "O", "O", "O", "O", "O", "O", "O", "O", "O", "O", "O", "O", "O", "O", "O", "O", "O", "O", "O", "O", "O", "O", "O", "O", "O", "O", "O", "O", "O", "O", "O", "O", "O", "O", "O", "O", "O", "O", "O", "Hf", "Hf", "Hf", "Hf", "Hf", "Hf", "Hf", "Hf", "Hf", "Hf", "Hf", "Hf", "Hf", "Pb", "Pb", "Pb", "Pb", "Pb", "Pb", "Pb", "Pb", "Pb", "Pb", "Pb", "Pb", "Pb"], "cell": [[5.647, 0.0, 0.0], [0.0, 5.647, 0.0], [-3.3e-05, -0.15639, 49.431098]], "positions": [[1.410665, 1.25429, 49.431093], [1.410686, 1.41068, 7.986682], [1.410674, 1.41068, 15.97337], [4.236301, 1.410696, 7.986687], [4.236289, 1.410696, 15.973375], [1.410687, 4.236304, 1e-06], [1.410675, 4.236304, 7.986689], [1.410663, 4.236304, 15.973377], [4.23629, 4.23632, 7.986694], [4.236278, 4.23632, 15.973382], [5.646996, 1e-05, 1.995124], [5.646984, 1e-05, 9.981812], [5.646972, 1e-05, 17.9685], [2.823498, 2.82351, 1.99822], [2.823486, 2.82351, 9.984908], [2.823474, 2.82351, 17.971596], [1.412807, 1.412804, 3.993343], [1.412795, 1.412804, 11.980031], [1.412783, 1.412804, 19.966719], [4.234192, 1.41282, 3.993338], [4.23418, 1.41282, 11.980026], [4.234168, 1.41282, 19.966714], [1.412796, 4.23418, 3.99335], [1.412784, 4.23418, 11.980038], [1.412772, 4.23418, 19.966726], [4.234181, 4.234196, 3.993345], [4.234169, 4.234196, 11.980033], [4.234157, 4.234196, 19.966721], [5.646992, -1e-05, 5.991564], [5.64698, -1e-05, 13.978252], [2.823489, 2.82349, 5.988467], [2.823477, 2.82349, 13.975155], [2.823465, 2.82349, 21.961843], [0.0, -0.0, 0.0], [5.646988, -0.0, 7.986688], [5.646976, -0.0, 15.973376], [2.823488, 2.8235, 7.986688], [2.823476, 2.8235, 15.973376], [5.646994, -0.0, 3.993344], [5.646982, -0.0, 11.980032], [5.64697, -0.0, 19.96672], [2.823494, 2.8235, 3.993344], [2.823482, 2.8235, 11.980032], [2.82347, 2.8235, 19.96672], [2.823507, 3e-06, 1.99668], [2.823495, 3e-06, 9.983368], [2.823483, 3e-06, 17.970056], [5.646987, 2.823503, 1.996664], [5.646975, 2.823503, 9.983352], [5.646963, 2.823503, 17.97004], [2.823481, -3e-06, 5.990008], [2.823469, -3e-06, 13.976696], [1e-06, 2.823497, 5.990024], [5.646989, 2.823497, 13.976712], [5.646977, 2.823497, 21.9634], [1.094616, 1.71631, 23.982836], [1.094616, 1.66819, 32.434438], [1.094616, 1.62007, 40.88604], [3.918116, 1.08313, 24.16975], [3.918116, 1.03501, 32.621352], [3.918116, 0.98689, 41.072954], [3.918149, 1.09516, 0.093457], [1.728818, 4.53981, 23.982836], [1.728818, 4.49169, 32.434438], [1.728818, 4.44357, 40.88604], [4.552318, 3.90663, 24.16975], [4.552318, 3.85851, 32.621352], [4.552318, 3.81039, 41.072954], [4.552351, 3.91866, 0.093457], [0.178526, -0.02406, 26.189193], [0.178526, -0.07218, 34.640795], [0.178526, -0.1203, 43.092397], [2.644908, 2.79944, 26.189193], [2.644908, 2.75132, 34.640795], [2.644908, 2.7032, 43.092397], [1.728818, 1.05907, 28.395551], [1.728818, 1.01095, 36.847153], [1.728818, 0.96283, 45.298755], [4.552318, 1.69225, 28.208637], [4.552318, 1.64413, 36.660239], [4.552318, 1.59601, 45.111841], [1.094616, 3.88257, 28.395551], [1.094616, 3.83445, 36.847153], [1.094616, 3.78633, 45.298755], [3.918116, 4.51575, 28.208637], [3.918116, 4.46763, 36.660239], [3.918116, 4.41951, 45.111841], [5.468408, 0.0, 21.963392], [5.468408, -0.04812, 30.414994], [5.468408, -0.09624, 38.866596], [5.468408, -0.14436, 47.318198], [3.002026, 2.77538, 30.414994], [3.002026, 2.72726, 38.866596], [3.002026, 2.67914, 47.318198], [5.646967, -0.01203, 24.076293], [5.646967, -0.06015, 32.527895], [5.646967, -0.10827, 40.979497], [2.823467, 2.81147, 24.076293], [2.823467, 2.76335, 32.527895], [2.823467, 2.71523, 40.979497], [2.8235, 2.8235, 0.0], [5.646967, -0.03609, 28.302094], [5.646967, -0.08421, 36.753696], [5.646967, -0.13233, 45.205298], [2.823467, 2.78741, 28.302094], [2.823467, 2.73929, 36.753696], [2.823467, 2.69117, 45.205298], [2.767575, -0.02406, 26.189193], [2.767575, -0.07218, 34.640795], [2.767575, -0.1203, 43.092397], [0.055859, 2.79944, 26.189193], [0.055859, 2.75132, 34.640795], [0.055859, 2.7032, 43.092397], [2.879359, 0.0, 21.963392], [2.879359, -0.04812, 30.414994], [2.879359, -0.09624, 38.866596], [2.879359, -0.14436, 47.318198], [5.591075, 2.77538, 30.414994], [5.591075, 2.72726, 38.866596], [5.591075, 2.67914, 47.318198]]}, "structure_after_relaxing_A": {"symbols": ["O", "O", "O", "O", "O", "O", "O", "O", "O", "O", "O", "O", "O", "O", "O", "O", "O", "O", "O", "O", "O", "O", "O", "O", "O", "O", "O", "O", "O", "O", "O", "O", "O", "Ta", "Ta", "Ta", "Nb", "Nb", "Nb", "Nb", "Nb", "Ta", "Ta", "Ta", "K", "K", "K", "K", "K", "K", "K", "K", "K", "K", "K", "O", "O", "O", "O", "O", "O", "O", "O", "O", "O", "O", "O", "O", "O", "O", "O", "O", "O", "O", "O", "O", "O", "O", "O", "O", "O", "O", "O", "O", "O", "O", "O", "O", "O", "O", "O", "O", "O", "O", "Hf", "Hf", "Hf", "Hf", "Hf", "Hf", "Hf", "Hf", "Hf", "Hf", "Hf", "Hf", "Hf", "Pb", "Pb", "Pb", "Pb", "Pb", "Pb", "Pb", "Pb", "Pb", "Pb", "Pb", "Pb", "Pb"], "cell": [[5.647, 0.0, 0.0], [0.0, 5.647, 0.0], [-3.3e-05, -0.15639, 49.431098]], "positions": [[1.269397, 1.327328, 49.291545], [1.410686, 1.41068, 7.986682], [1.413576, 1.408648, 15.970356], [4.236301, 1.410696, 7.986687], [4.239687, 1.410641, 15.977055], [1.468409, 4.374192, -0.1883], [1.410675, 4.236304, 7.986689], [1.414205, 4.235894, 15.96669], [4.23629, 4.23632, 7.986694], [4.239372, 4.233632, 15.974016], [5.666781, -0.013205, 1.959925], [5.646984, 1e-05, 9.981812], [5.652112, -0.010868, 17.965515], [2.797679, 2.841304, 2.034903], [2.823486, 2.82351, 9.984908], [2.802764, 2.824335, 17.968616], [1.405969, 1.405308, 3.997444], [1.412795, 1.412804, 11.980031], [1.399842, 1.400729, 19.97361], [4.236403, 1.409039, 3.983438], [4.23418, 1.41282, 11.980026], [4.216253, 1.407351, 19.930004], [1.400975, 4.23629, 4.008579], [1.412784, 4.23418, 11.980038], [1.388469, 4.221895, 19.986331], [4.233335, 4.240617, 3.993362], [4.234169, 4.234196, 11.980033], [4.202173, 4.241137, 19.958559], [5.641618, 0.003327, 5.987656], [5.64698, -1e-05, 13.978252], [2.824318, 2.821506, 5.997802], [2.823477, 2.82349, 13.975155], [2.848203, 2.762797, 21.944361], [-0.014284, 0.010289, 0.002278], [5.646988, 0.0, 7.986688], [5.64793, -0.001785, 15.97294], [2.823488, 2.8235, 7.986688], [2.822161, 2.822581, 15.971682], [5.645265, 0.005747, 4.011922], [5.646982, 0.0, 11.980032], [5.736214, 0.008053, 19.970476], [2.818254, 2.83199, 3.978523], [2.823482, 2.8235, 11.980032], [2.906568, 2.832826, 19.967532], [2.81653, 0.005507, 2.000707], [2.823495, 3e-06, 9.983368], [2.847198, 0.001085, 17.952652], [5.635428, 2.823691, 1.99825], [5.646975, 2.823503, 9.983352], [5.665437, 2.823634, 17.956919], [2.822246, 0.002643, 5.993648], [2.823469, -3e-06, 13.976696], [-0.002679, 2.824711, 5.993692], [5.646989, 2.823497, 13.976712], [5.683052, 2.835618, 21.987104], [1.138685, 1.692896, 24.161701], [1.094616, 1.66819, 32.434438], [1.101906, 1.611873, 40.920756], [3.94699, 1.105635, 24.07036], [3.918116, 1.03501, 32.621352], [3.924858, 0.988244, 41.081838], [4.146985, 1.271897, -0.050424], [1.748932, 4.557019, 23.914263], [1.728818, 4.49169, 32.434438], [1.730436, 4.441061, 40.862122], [4.525976, 3.953938, 24.187947], [4.552318, 3.85851, 32.621352], [4.562441, 3.799772, 41.047337], [4.37209, 4.160607, -0.117594], [0.176418, -0.148531, 26.195144], [0.178526, -0.07218, 34.640795], [0.159586, -0.219222, 43.097235], [2.669248, 2.949316, 26.192112], [2.644908, 2.75132, 34.640795], [2.663619, 2.790916, 43.08635], [1.727132, 1.064923, 28.334712], [1.728818, 1.01095, 36.847153], [1.747627, 0.932407, 45.231365], [4.542393, 1.688355, 28.195737], [4.552318, 1.64413, 36.660239], [4.557174, 1.597183, 45.103042], [1.09916, 3.892427, 28.447926], [1.094616, 3.83445, 36.847153], [1.071688, 3.761776, 45.322206], [3.903823, 4.535117, 28.245677], [3.918116, 4.46763, 36.660239], [3.902328, 4.426511, 45.180201], [5.549204, 0.00742, 21.941545], [5.475726, -0.014544, 30.416861], [5.468408, -0.09624, 38.866596], [5.544649, -0.077489, 47.319493], [2.99229, 2.748835, 30.4152], [3.002026, 2.72726, 38.866596], [2.938756, 2.583995, 47.279906], [5.677246, -0.006558, 24.091374], [5.646967, -0.06015, 32.527895], [5.647288, -0.110925, 40.980582], [2.830833, 2.828849, 24.082084], [2.823467, 2.76335, 32.527895], [2.826307, 2.713431, 40.97571], [2.811304, 2.836112, -0.03388], [5.645453, -0.033557, 28.307399], [5.646967, -0.08421, 36.753696], [5.642537, -0.13517, 45.217768], [2.823416, 2.792277, 28.303995], [2.823467, 2.73929, 36.753696], [2.816429, 2.688056, 45.200197], [2.777502, -0.074904, 26.219065], [2.767575, -0.07218, 34.640795], [2.767293, -0.161461, 43.100394], [0.053716, 2.852152, 26.155982], [0.055859, 2.75132, 34.640795], [0.050587, 2.740425, 43.076749], [2.940935, 0.056242, 22.092915], [2.872803, -0.034337, 30.409926], [2.879359, -0.09624, 38.866596], [2.840706, -0.09083, 47.304541], [5.592351, 2.764216, 30.419583], [5.591075, 2.72726, 38.866596], [5.587367, 2.664316, 47.312213]]}}, "run_times": ["r²SCAN relaxation of a strained layer in the DFT code, 4 runs (20 atoms): 31 to 74 s each on 16 vCPUs (AMD EPYC, Intel Xeon).", "r²SCAN bands and permittivity of a strained layer in the DFT code, 2 runs (20 atoms): 55 to 103 s each on 16 vCPUs (AMD EPYC).", "r²SCAN, HSE06, dielectric-dependent hybrid and spin–orbit levels of a strained layer in the DFT code, 2 runs (20 atoms): 58 to 346 s each on 16 vCPUs (AMD EPYC, Intel Xeon).", "r²SCAN relaxation of the superlattice (120 atoms): 320 s on 16 vCPUs (AMD EPYC)."]}